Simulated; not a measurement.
{"formula": "Ba2ErCu4O8", "space_group": "Cmmm", "property": "surface energy and work function", "of": {"face": "(1 1 0)", "termination": "CuO, with O at 0.34 Å beneath it as cut"}, "method": {"name": "r²SCAN on a slab", "program": "our DFT code", "known_error": "In our r²SCAN tests on four faces of Fe and Ni, work functions were 0.25 to 1.0 eV too low, and Fe's mean surface energy matched measurement; other magnets' are untested."}, "notes": ["The slab was started in the crystal's magnetic order, and no other was tried at the face.", "The surface stress is rough: in our test on one face of a metal, it went from 0.8 to 1.9 N/m with the mesh and the thickness.", "The moments are sizes, for each element's outermost atoms, however deep those lie. Each is within a sphere whose radius is about 0.4 of its atom's shortest bond, so a change in that bond at the face changes the value by that alone.", "The cut breaks 11.4 Ba–O (2.73 to 2.96 Å), 7.6 Cu–O (1.93 to 1.94 Å) and 3.8 Er–O (2.38 Å) bonds per nm², for the two new faces together.", "The slab is bare and stoichiometric. A learned potential (PET-OMat) chose its cut and starting positions, from which r²SCAN relaxed it. A reconstruction may have been missed, and no other thickness was tried.", "The remaining notes are on the crystal's structure and ground state.", "Er is calculated as trivalent, with its 4f electrons held in the core, so their moment and levels are left out. Its PAW file is pslibrary's, regenerated with an added f projector that was set by agreement with VASP.", "Without a U, r²SCAN can turn an insulating oxide or halide with moments into a metal.", "r²SCAN can give a metal moments that are too large, or that the real one lacks, and can choose the wrong order."], "values": {"surface_energy_J_per_m2": 1.05, "work_function_eV": 4.66, "tensile_surface_stress_averaged_over_directions_N_per_m": 2.5, "outer_atoms_move_out_from_slab_middle_A": {"Cu": -0.11, "O": -0.17}, "moment_within_spheres_of_topmost_atoms_μB": {"Cu": 0.49}, "their_moment_within_spheres_in_the_crystal_μB": {"Cu": 0.47}}, "structure": {"cell": {"a": 3.845, "b": 27.068, "c": 3.841}, "sites": [["Ba", "4i", 0, 0.1348, 0], ["Er", "2a", 0, 0, 0], ["Cu", "4j", 0, 0.2873, 0.5], ["Cu", "4j", 0, 0.44, 0.5], ["O", "4i", 0, 0.4483, 0], ["O", "4j", 0, 0.0515, 0.5], ["O", "4j", 0, 0.2181, 0.5], ["O", "4j", 0, 0.3545, 0.5]], "relaxed_in": "r²SCAN", "starting_structure": "a calculated one from the Materials Project", "slab": {"atoms": 90, "thickness_A": 11.4, "surface_cell": {"a": 7.68, "b": 13.67, "gamma": 90.0}}}, "ground_state": {"method": "r²SCAN", "program": "our DFT code", "energy_above_hull_meV_per_atom": 0, "magnetic_order_without_4f_moments": "antiferromagnetic"}, "run_times": {"this_property": ["The learned potential PET-OMat, first guess at the structure, which DFT may not use (30 atoms): 12 s on 4 vCPUs (AMD EPYC).", "The learned potential PET-OMat, screening and relaxations of candidate slabs, 4 runs: from 88 s (at most 96 atoms, 1 face) to 7.3 min (at most 135 atoms, 4 faces) on 16 vCPUs (AMD EPYC), summing to 16 min.", "Our DFT code, r²SCAN relaxation in a fixed cell, 3 runs (spin-polarised, cell with vacuum): from 78 s (30 atoms, 49 k-points, 5 steps) to 8.9 min (90 atoms, 15 k-points, 8 steps) on 16 vCPUs (AMD EPYC), summing to 17 min.", "Our DFT code, r²SCAN single point, 6 runs (spin-polarised): from 2.0 min (30 atoms, 500 k-points) to 8.7 min (90 atoms, 32 k-points, cell with vacuum) on 16 vCPUs (AMD EPYC), summing to 29 min.", "Together these used 17 vCPU-hours.", "These runs were for 3 cuts of its faces together."]}}